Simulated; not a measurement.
{"formula": "BaSrAl4", "space_group": "Imm2", "property": "orbital make-up of the electronic states", "method": {"name": "r²SCAN, with Löwdin's projections of the states", "program": "our DFT code", "known_error": "In our tests on 61 crystals, our DFT code and VASP agreed within 0.05 eV on a centre and 1 point on a share nine times in ten, but another choice of orbitals often changes a share by 10 to 60% of itself, and typically moves a centre by 0.1 eV, or by 0.3 for an early metal's d and 0.7 for a metal's p."}, "notes": ["Our DFT code projects the states on free atoms' orbitals, made orthogonal by Löwdin's method, and our own script averages over energy, so counts and shares are approximate.", "A shell's centre is the mean energy of the middle 80% of its filled states, over all its element's atoms, and its marks are the means around their 10% and 90% points. Its count includes its share of the bonds, so a formally empty shell has one too.", "Energies are from the Fermi level, and states are counted down to −17 eV. A shell may have gaps between its marks, so its centre is a mean and needn't be a level. Weight in a distant band can pull a mark far out, and the centre too.", "Densities of states are of both spins, and are converged to about 5%, except beside narrow peaks and in dips. Those at the Fermi level are averaged over about 0.1 eV, so beside a steep edge they take in its tail.", "The rest of the states lies in shells that aren't named, such as most elements' outer s, or in no orbital, as between the atoms. Most metals' empty p shells aren't projected on, so their neighbours' counts and shares take in part of that weight.", "The empty d shells of Ba and Sr are projected on for the shares, and not for the counts.", "The d shells of Ba and Sr are wide enough to take in part of the neighbours' states, so their weight at the Fermi level can be too high.", "These states are calculated without spin–orbit coupling, which would split Ba 5p."], "values": {"filled_shells": {"Ba 5p": {"electrons_per_atom": 5.9, "centre_eV": -13.93, "lower_mark_eV": -14.0, "upper_mark_eV": -12.9}, "Al 3p": {"electrons_per_atom": 2.6, "centre_eV": -2.43, "lower_mark_eV": -6.0, "upper_mark_eV": -0.8}}, "states_at_the_fermi_level_per_eV_per_atom": 0.13, "mean_states_per_eV_per_atom_in_ranges_from_the_fermi_level": {"−1.5 to 0 eV": 0.45, "−0.3 to 0 eV": 0.15, "0 to 0.3 eV": 0.12, "0 to 1.5 eV": 0.6}, "shares_at_the_fermi_level_percent": {"Al 3p": 55, "Ba 5d": 15, "Sr 4d": 12, "the rest": 18}, "states_at_the_fermi_level_per_eV_per_atom_of_its_element": {"Ba 5d": 0.12, "Sr 4d": 0.093, "Al 3p": 0.1}}, "structure": {"cell": {"a": 4.884, "b": 8.19, "c": 7.881}, "sites": [["Ba", "2a", 0, 0, 0], ["Sr", "2b", 0, 0.5, 0.1135], ["Al", "4d", 0, 0.1763, 0.4065], ["Al", "4d", 0, 0.3259, 0.7251]], "relaxed_in": "r²SCAN", "starting_structure": "a calculated one from the Alexandria database"}, "ground_state": {"method": "r²SCAN", "program": "our DFT code", "energy_above_hull_meV_per_atom": 12, "magnetic_order": "none"}, "notes_on_the_results": {"notes": ["Within 1.5 eV of the Fermi level the density of states, per eV and atom and averaged over about 0.1 eV, is highest (0.96) at +0.90 eV. Within 1.5 eV of the Fermi level it is lowest (0.11) at +0.10 eV."]}, "run_times": {"this_property": ["Our DFT code, r²SCAN single point with density of states, 2 runs (6 atoms, 9×9×9 k-mesh, 16×16×16 k-mesh for the density of states): 38 to 39 s each on 16 vCPUs (AMD EPYC).", "Of these, the runs added for the analysis of the shells (methods run: r²SCAN) used 10 vCPU-minutes.", "Of these, the runs added for the analysis of the Fermi level (methods run: r²SCAN) used 10 vCPU-minutes.", "A calculation may also rest on runs that weren't added for it."]}}